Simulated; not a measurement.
{"formula": "Lu2PtSi", "space_group": "Amm2", "property": "electric field gradients and quadrupole couplings", "method": {"name": "r²SCAN", "program": "dft", "known_error": "These runs use's own PAW data, which differ from the ground state's."}, "notes": ["The gradients are for atoms at rest. Vzz is the tensor's principal value of largest size. A coupling is the size of eQVzz/h, for the isotope's tabulated quadrupole moment Q (Stone, IAEA, INDC(NDS)-0833, 2021). A site's number counts its element's sites in the structure's order.", "Spin–orbit coupling is left out, which can move the gradients at and beside Lu and Pt. In our tests it moved some heavy elements' by next to nothing, and Bi's in Bi₂Se₃ by over half.", "We haven't compared a gradient at Pt with measurement, so the known error doesn't cover it."], "caution": "Some of these results are doubtful; see the notes after them.", "values": {"sites": {"Lu1": {"Vzz_1e21_V_per_m2": -7.5, "asymmetry": 0.32, "isotope": "175Lu", "quadrupole_coupling_size_MHz": 633, "highest_NQR_line_MHz": 134}, "Lu2": {"Vzz_1e21_V_per_m2": 3.85, "asymmetry": 0.53, "isotope": "175Lu", "quadrupole_coupling_size_MHz": 325, "highest_NQR_line_MHz": 67.5}, "Pt": {"Vzz_1e21_V_per_m2": 33.7, "asymmetry": 0.05, "Vzz_axis": "along b"}, "Si": {"Vzz_1e21_V_per_m2": 0.9, "asymmetry": 0.08}}}, "structure": {"cell": {"a": 4.124, "b": 3.849, "c": 10.437}, "sites": [["Lu", "2a", 0, 0, 0], ["Lu", "2b", 0.5, 0, 0.2843], ["Pt", "2a", 0, 0, 0.7202], ["Si", "2b", 0.5, 0, 0.5653]], "relaxed_in": "r²SCAN", "starting_structure": "a guess, made by putting other elements into another crystal's structure, and relaxing or resizing it with learned potentials"}, "ground_state": {"method": "r²SCAN", "program": "dft", "energy_above_hull_meV_per_atom": 2, "magnetic_order": "none"}, "notes_on_the_results": {"notes": ["By Löwdin's projections in the DFT code, Pt's d orbitals hold 8.94 electrons, and dxy + dx²−y² − (dxz + dyz)/2 − dz² is −0.06, with z along the axis of Vzz. These counts move charge from anions to cations, so they compare only between sites with like neighbours, and to about 0.03 electron. A positive imbalance makes Vzz more positive, but uneven p orbitals, which aren't counted, often outweigh it.", "The gradient at Pt is what is left of large parts that cancel.", "At Lu1, Lu2 and Si, a coarser mesh of k-points may change the gradient by up to a quarter, or by 0.04 × 10²¹ V/m² where it is small."]}, "run_times": {"this_property": ["r²SCAN single point with electric field gradients (4 atoms, 12,342 k-points): 98 s on 16 vCPUs (Intel Xeon).", "r²SCAN single point with electric field gradients on a coarser k-mesh as a check (4 atoms, 4,860 k-points): 2.4 min on 4 vCPUs (Intel Xeon).", "r²SCAN single point (4 atoms, 2,560 k-points): 2.4 min on 4 vCPUs (Intel Xeon).", "Together these used 45 vCPU-minutes."]}}